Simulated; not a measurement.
{"formula": "DyCdGa", "space_group": "P-62m", "property": "electric field gradients and quadrupole couplings", "method": {"name": "r²SCAN", "program": "our DFT code", "known_error": "In our tests on 74 crystals, 83 quadrupole couplings of various elements lay typically 10% from the measured ones, and within 25% four times in five, though small ones can be far off."}, "notes": ["The gradients are for atoms at rest. Vzz is the tensor's principal value of largest size. A coupling is the size of eQVzz/h, for the isotope's tabulated quadrupole moment Q (Stone, IAEA, INDC(NDS)-0833, 2021). A site's number counts its element's sites in the structure's order.", "In our tests on five metals of lanthanides with 4f in the core, each relaxed in both codes, our DFT code's and VASP's gradients at atoms other than the lanthanide and Pt differed by up to a quarter, and small ones and their asymmetries by more.", "Any hyperfine field from the 4f moments of Dy is left out.", "The remaining notes are on the crystal's structure and ground state.", "Dy is calculated as trivalent, with its 4f electrons held in the core, so their moment and levels are left out. Its PAW file is pslibrary's, regenerated with an added f projector that was set by agreement with VASP."], "caution": "Some of these results are doubtful; see the notes after them.", "structure": {"cell": {"a": 7.196, "c": 4.373}, "sites": [["Dy", "3f", 0.4241, 0, 0], ["Cd", "3g", 0.7511, 0, 0.5], ["Ga", "1a", 0, 0, 0], ["Ga", "2d", "1/3", "2/3", 0.5]], "relaxed_in": "r²SCAN", "starting_structure": "a calculated one from the Materials Project"}, "values": {"sites": {"Dy": {"Vzz_1e21_V_per_m2": null}, "Cd": {"Vzz_1e21_V_per_m2": -3.3, "asymmetry": 0.76}, "Ga1": {"Vzz_1e21_V_per_m2": 1.32, "asymmetry": 0.0, "Vzz_axis": "along c", "isotope": "69Ga", "quadrupole_coupling_size_MHz": 5.47, "highest_NQR_line_MHz": 2.73}, "Ga2": {"Vzz_1e21_V_per_m2": -6.69, "asymmetry": 0.0, "Vzz_axis": "along c", "isotope": "69Ga", "quadrupole_coupling_size_MHz": 27.6, "highest_NQR_line_MHz": 13.8}}}, "ground_state": {"method": "r²SCAN", "program": "our DFT code", "energy_above_hull_meV_per_atom": 0, "magnetic_order_without_4f_moments": "none"}, "notes_on_the_results": {"notes": ["In 10²¹ V/m², Vzz comes out as −11.5 (asymmetry 0.75) at Dy. That isn't given as a value, since the 4f electrons are frozen as a round shell, which leaves out their own gradient.", "By Löwdin's projections, Ga1's p orbital along the axis of Vzz holds 1.14 electrons, and the two across it 1.06 each on average; Ga2's p orbital along the axis of Vzz holds 1.03 electrons, and the two across it 0.99 each on average. These counts move charge from anions to cations, so they compare only between sites with like neighbours, and to about 0.03 electron. In our tests an imbalance of under 0.2 electron followed the gradient poorly.", "At Cd, a coarser mesh of k-points may change the gradient by up to a quarter, or by 0.04 × 10²¹ V/m² where it is small."]}, "run_times": {"this_property": ["Our DFT code, r²SCAN single point with electric field gradients (9 atoms, 2,736 k-points): 31 s on 16 vCPUs (AMD EPYC).", "Our DFT code, r²SCAN single point with electric field gradients (9 atoms, 1,215 k-points): 58 s on 4 vCPUs (AMD EPYC).", "Our DFT code, r²SCAN single point (9 atoms, 539 k-points): 33 s on 4 vCPUs (AMD EPYC).", "Together these used 14 vCPU-minutes."]}}